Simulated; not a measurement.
{"title": "Al in place of Si, by its depth in H-covered Si(001)-2×1, strained by −1.5% in its plane", "sort": "surface segregation", "process": "epitaxy on Si from the vapour, or its doping, pretreatment or contamination", "equation": "Al (deep) + Si (shallow) → Al (shallow) + Si (deep)", "surface": "H-covered Si(001)-2×1, strained by −1.5% in its plane: rows of dimers, eight to a cell. Each dangling bond bears H.", "series": [{"series": "surface segregation, as the dopant changes (crystal: Si; face: (001)-2×1; cover: H; strain: strained by −1.5% in its plane)", "what_changes": "the dopant", "here": "Al"}, {"series": "surface segregation, as the strain changes (dopant: Al; crystal: Si; face: (001)-2×1; cover: H)", "what_changes": "the strain", "here": "strained by −1.5% in its plane"}, {"series": "surface segregation, as the cover changes (dopant: Al; crystal: Si; face: (001)-2×1; strain: strained by −1.5% in its plane)", "what_changes": "the cover", "here": "H"}], "method": {"slab": "The slab has 14 atomic layers, and was built, before its strain, at the bulk's r²SCAN+rVV10 lattice constants. Its lowest two layers are held, as is the underside's ending of H. The top's reconstruction and cover were chosen, and weren't tested against others. The dopant was relaxed from the lattice's sites. No other form, such as an interstitial, was searched for. For this record DFT relaxed all but the 64 held atoms of the slab's 272 (AlSi₂₂₃H₄₈), in a periodic cell of 15.14 by 15.14 Å at 90° (2.29 nm²) that is 32.5 Å high. Any DFT that went into making the slab beforehand, as for its lattice constants, was done in our DFT code, another plane-wave PAW code.", "dft": "Plane-wave PAW DFT in VASP 6.6.1, with a cutoff of 500 eV, the single k-point (0.25, 0.25), Gaussian smearing of 0.02 eV and a dipole correction. Each gas is one molecule in a box, at the same cutoff. The PAW datasets are VASP's Al, H_GW and Si, whose projectors are applied in real space on slabs. Structures were converged on r²SCAN+rVV10's own forces, to 0.03 eV/Å unless a doubt says otherwise, by our optimiser, in which a learned potential only chooses the next point. Each energy is then a single point from a fresh start, with its total moment held at a whole number. Where a closed shell on a slab had orbitals that polarise easily, or a narrow gap, a start with opposed moments was tried too, and a triplet if that won, if the gap was narrow or, in r²SCAN+rVV10, if one atom had filled and empty levels close together. A molecule with a small gap was tried at other total moments. Other methods began from r²SCAN+rVV10's moments, and on a slab kept an open shell's total. The lowest state is given, and that search can miss a lower one. The values in HSE06-D3(BJ), rev-vdW-DF2 and RPBE are such single points on r²SCAN+rVV10's structures, and not those methods' own minima or saddles. RPBE has no dispersion term, so can put a state that dispersion binds, as it does a large adsorbed molecule, far too high. Short launches in RPBE start each run, seed its spins, and print the charges of r²SCAN+rVV10's orbitals, which they then hold still. Their energies and forces, of which VASP can warn, aren't used.", "search": "Each slab was relaxed by DFT from the built lattice, with no search for rebuilt forms, so a lower form may exist."}, "known_errors": ["This sort of step missed our check against measurements. Against 6 measured segregation enthalpies on Si(001) and Ge(001), r²SCAN+rVV10 was off by 0.29 eV on average (53% of their mean size), and too low in 4. On the same structures the error was 0.30 eV (53%) in HSE06-D3(BJ), 0.26 eV (47%) in rev-vdW-DF2, 0.28 eV (51%) in RPBE. Of 9 differences over 0.3 eV between those cases, r²SCAN+rVV10 had the right sign in 8, and was off by 0.39 eV (72%) on average. The references are all one laboratory's, from growth that may not have reached equilibrium, and no compound was checked. These checks, and any counts of repeated searches, are from calculations in our DFT code, another code. On our DFT code's structures for 81 cases, VASP's barriers and energies differed from that code's by a mean 0.016 eV in r²SCAN+rVV10 (1.4% of their mean size), by 0.009 eV or less in HSE06-D3(BJ) and RPBE (under 1%), and by 0.031 eV in rev-vdW-DF2 (3%). In the 38 quickest of 64 cases that were repeated whole, r²SCAN+rVV10's values differed by a median 0.013 eV (1%). But three of those searches ended with another path or site, and had values up to fourfold, or 1.5 eV, apart.", "In our DFT code, a finer k-mesh moved barriers and reaction energies by under 0.01 eV on average (under 1%), and by 0.17 eV at most.", "Segregation energies can depend more on the k-mesh than that average, where the dopant gives a carrier. A dopant can also give its carrier to the surface's own states, and its energy then needn't have levelled off by the deep reference's layer. Those tests were in our DFT code.", "Energies are electronic ones, extrapolated to no smearing, with no zero-point, thermal or entropy terms and no spin–orbit coupling. They hold for this slab and coverage, and the slab's size wasn't varied for this case."], "values": [{"quantity": "segregation energy to the top atomic layer", "definition": "The neutral slab's energy with the Al atom there, less that with it in the ninth atomic layer, so it's negative where the shallower site is favoured. There is one Al atom to 229 Å² of the face, so neither state is the dilute bulk's. In a covered site the Al atom starts bonded to that site's H.", "eV": {"r²SCAN+rVV10": -0.16, "HSE06-D3(BJ)": -0.21, "rev-vdW-DF2": -0.19, "RPBE": -0.18}, "agreement": "The slab's 3 methods with dispersion agree on the sign, and span 0.05 eV, or 31% of r²SCAN+rVV10's value. RPBE, without dispersion, has the same sign as r²SCAN+rVV10."}, {"quantity": "segregation energy to the second atomic layer", "definition": "As for the value before, at this site.", "eV": {"r²SCAN+rVV10": -0.01, "HSE06-D3(BJ)": null, "rev-vdW-DF2": -0.02, "RPBE": -0.02}, "agreement": "The slab's 2 methods with dispersion agree on the sign, and span 0.01 eV."}, {"quantity": "segregation energy to the third atomic layer (between the dimer rows)", "definition": "As for the value before, at this site.", "eV": {"r²SCAN+rVV10": -0.26, "HSE06-D3(BJ)": -0.27, "rev-vdW-DF2": -0.26, "RPBE": -0.28}, "agreement": "The slab's 3 methods with dispersion agree on the sign, and span 0.01 eV, or 4% of r²SCAN+rVV10's value. RPBE, without dispersion, has the same sign as r²SCAN+rVV10."}, {"quantity": "segregation energy to the third atomic layer (under a dimer row)", "definition": "As for the value before, at this site.", "eV": {"r²SCAN+rVV10": 0.16, "HSE06-D3(BJ)": 0.15, "rev-vdW-DF2": 0.16, "RPBE": 0.13}, "agreement": "The slab's 3 methods with dispersion agree on the sign, and span 0.01 eV, or 6% of r²SCAN+rVV10's value. RPBE, without dispersion, has the same sign as r²SCAN+rVV10."}, {"quantity": "segregation energy to the fourth atomic layer (between the dimer rows)", "definition": "As for the value before, at this site.", "eV": {"r²SCAN+rVV10": -0.13, "HSE06-D3(BJ)": -0.12, "rev-vdW-DF2": -0.14, "RPBE": -0.17}, "agreement": "The slab's 3 methods with dispersion agree on the sign, and span 0.02 eV, or 15% of r²SCAN+rVV10's value. RPBE, without dispersion, has the same sign as r²SCAN+rVV10."}, {"quantity": "segregation energy to the fourth atomic layer (under a dimer row)", "definition": "As for the value before, at this site.", "eV": {"r²SCAN+rVV10": 0.21, "HSE06-D3(BJ)": null, "rev-vdW-DF2": 0.17, "RPBE": 0.16}, "agreement": "The slab's 2 methods with dispersion agree on the sign, and span 0.04 eV, or 19% of r²SCAN+rVV10's value. RPBE, without dispersion, has the same sign as r²SCAN+rVV10."}, {"quantity": "segregation energy to the sixth atomic layer", "definition": "As for the value before, at this site.", "eV": {"r²SCAN+rVV10": 0.0, "HSE06-D3(BJ)": null, "rev-vdW-DF2": -0.01, "RPBE": -0.03}, "agreement": "The slab's 2 methods with dispersion span 0.01 eV."}, {"quantity": "segregation energy to the top atomic layer, with that site's H gone to the gas as ½ H₂", "definition": "The energy of the slab with a bare Al atom in its top layer and of half a H₂ molecule, less that of the wholly covered slab with the Al atom in the ninth atomic layer.", "eV": {"r²SCAN+rVV10": -0.2, "HSE06-D3(BJ)": -0.44, "rev-vdW-DF2": -0.18, "RPBE": -0.22}, "agreement": "The slab's 3 methods with dispersion agree on the sign, and span 0.26 eV, or 130% of r²SCAN+rVV10's value. RPBE, without dispersion, has the same sign as r²SCAN+rVV10."}], "notes": ["HSE06-D3(BJ) gave no energy for the state “Al in the second atomic layer”, the state “Al in the fourth atomic layer (under a dimer row)” and the state “Al in the sixth atomic layer”. Its calculation crashed, or ran out of time or memory.", "HSE06-D3(BJ)'s values, and any that build on them, are less sure for the state “Al in the top atomic layer”, the state “Al in the third atomic layer (between the dimer rows)”, the state “Al in the third atomic layer (under a dimer row)”, the state “Al in the fourth atomic layer (between the dimer rows)” and the state “Al in the ninth atomic layer”, where r²SCAN+rVV10's gap is under 0.3 eV, since exact exchange on so few k-points can open a false gap.", "HSE06-D3(BJ)'s exact exchange is on VASP's coarser grid (PRECFOCK = Fast). "], "states": {"about": "All of these are r²SCAN+rVV10's, unless a key names another method. An atom's number is its place in the cell, and a bonded neighbour is any atom within about 1.3 times the sum of the covalent radii, which at a saddle can be a mere contact. An atom's moment is that within its Voronoi cell. A slab's gap and edges are those of the whole thin slab at its k-points, surface states and underside included, so they aren't the material's own. Those points omit Γ, so they can overstate even the slab's gap, and serve only to compare states. Where a molecule has no bound empty level, its LUMO is a state of its box. The dipole is the whole cell's, and is positive where its positive end is on top. Bader's charges are left out where their basins were doubtful, and on a slab with covalent bonds between like atoms, where their signs can mislead. Hirshfeld's are on another scale, and are usually several times smaller. ", "each": [{"state": "Al in the top atomic layer", "formula": "AlSi₂₂₃H₄₈", "forms_relaxed_by_dft": 1, "bonded_neighbours_Å": {"Al11": "H271 1.59, Si12 2.50, Si23 2.52, Si27 2.53"}, "hirshfeld_charges_e": {"Al11": 0.16}, "moments_muB": {"cell": 1.0, "Si27": 0.14, "Si23": 0.14, "Al11": 0.11}, "gap_eV": {"r²SCAN+rVV10": 0.2, "HSE06-D3(BJ)": 0.41}, "band_edges_from_the_vacuum_eV": {"r²SCAN+rVV10": {"highest_filled": -5.15, "lowest_empty": -4.95}, "HSE06-D3(BJ)": {"highest_filled": -5.35, "lowest_empty": -4.94}}, "dipole_e_Å": 0.02, "positions_Å": "Al11 8.30 7.57 25.05; Si12 10.79 7.57 24.81; Si23 7.66 5.73 23.45; Si27 7.66 9.42 23.45; H271 7.60 7.57 26.48"}, {"state": "Al in the second atomic layer", "formula": "AlSi₂₂₃H₄₈", "forms_relaxed_by_dft": 1, "bonded_neighbours_Å": {"Al23": "Si38 2.42, Si39 2.44, Si11 2.46, Si7 2.47"}, "hirshfeld_charges_e": {"Al23": 0.07}, "moments_muB": {"cell": 1.0, "Si7": 0.12, "Si11": 0.11}, "gap_eV": {"r²SCAN+rVV10": 0.07}, "dipole_e_Å": 0.12, "positions_Å": "Si7 8.36 3.70 24.87; Si11 8.35 7.67 24.88; Al23 7.62 5.69 23.61; Si38 5.64 5.69 22.22; Si39 9.44 5.67 21.99"}, {"state": "Al in the third atomic layer (between the dimer rows)", "formula": "AlSi₂₂₃H₄₈", "forms_relaxed_by_dft": 1, "bonded_neighbours_Å": {"Al38": "Si22 2.41, Si23 2.41, Si58 2.47, Si54 2.47"}, "hirshfeld_charges_e": {"Al38": 0.07}, "moments_muB": {"cell": 1.0}, "gap_eV": {"r²SCAN+rVV10": 0.13, "HSE06-D3(BJ)": 0.3}, "band_edges_from_the_vacuum_eV": {"r²SCAN+rVV10": {"highest_filled": -5.06, "lowest_empty": -4.94}, "HSE06-D3(BJ)": {"highest_filled": -5.29, "lowest_empty": -4.99}}, "dipole_e_Å": 0.07, "positions_Å": "Si22 3.62 5.68 23.58; Si23 7.73 5.68 23.58; Al38 5.68 5.68 22.32; Si54 5.68 3.77 20.75; Si58 5.68 7.59 20.75"}, {"state": "Al in the third atomic layer (under a dimer row)", "formula": "AlSi₂₂₃H₄₈", "forms_relaxed_by_dft": 1, "bonded_neighbours_Å": {"Al39": "Si24 2.41, Si23 2.41, Si55 2.43, Si59 2.44"}, "hirshfeld_charges_e": {"Al39": 0.05}, "moments_muB": {"cell": 1.0}, "gap_eV": {"r²SCAN+rVV10": 0.14, "HSE06-D3(BJ)": 0.32}, "band_edges_from_the_vacuum_eV": {"r²SCAN+rVV10": {"highest_filled": -5.11, "lowest_empty": -4.97}, "HSE06-D3(BJ)": {"highest_filled": -5.34, "lowest_empty": -5.01}}, "dipole_e_Å": 0.01, "positions_Å": "Si23 7.60 5.68 23.59; Si24 11.33 5.68 23.59; Al39 9.47 5.68 22.06; Si55 9.47 3.77 20.55; Si59 9.46 7.60 20.56"}, {"state": "Al in the fourth atomic layer (between the dimer rows)", "formula": "AlSi₂₂₃H₄₈", "forms_relaxed_by_dft": 1, "bonded_neighbours_Å": {"Al58": "Si75 2.42, Si74 2.42, Si42 2.45, Si38 2.45"}, "hirshfeld_charges_e": {"Al58": 0.06}, "moments_muB": {"cell": 1.0}, "gap_eV": {"r²SCAN+rVV10": 0.07, "HSE06-D3(BJ)": 0.17}, "band_edges_from_the_vacuum_eV": {"HSE06-D3(BJ)": {"highest_filled": -5.18, "lowest_empty": -5.01}}, "dipole_e_Å": 0.17, "positions_Å": "Si38 5.69 5.63 22.32; Si42 5.66 9.51 22.32; Al58 5.68 7.57 20.83; Si74 3.80 7.59 19.30; Si75 7.56 7.55 19.30"}, {"state": "Al in the fourth atomic layer (under a dimer row)", "formula": "AlSi₂₂₃H₄₈", "forms_relaxed_by_dft": 1, "bonded_neighbours_Å": {"Al59": "Si76 2.39, Si75 2.39, Si39 2.41, Si43 2.41"}, "hirshfeld_charges_e": {"Al59": 0.04}, "moments_muB": {"cell": 1.0}, "gap_eV": {"r²SCAN+rVV10": 0.06}, "dipole_e_Å": 0.11, "positions_Å": "Si39 9.49 5.63 22.03; Si43 9.44 9.51 22.03; Al59 9.46 7.57 20.60; Si75 7.46 7.59 19.30; Si76 11.46 7.55 19.30"}, {"state": "Al in the sixth atomic layer", "formula": "AlSi₂₂₃H₄₈", "forms_relaxed_by_dft": 1, "bonded_neighbours_Å": {"Al87": "Si71 2.40, Si103 2.41, Si102 2.41, Si75 2.42"}, "hirshfeld_charges_e": {"Al87": 0.05}, "moments_muB": {"cell": 1.0}, "gap_eV": {"r²SCAN+rVV10": 0.08}, "dipole_e_Å": 0.17, "positions_Å": "Si71 7.51 3.73 19.40; Si75 7.48 7.62 19.39; Al87 7.54 5.66 17.97; Si102 5.62 5.70 16.51; Si103 9.50 5.67 16.58"}, {"state": "Al in the ninth atomic layer", "formula": "AlSi₂₂₃H₄₈", "forms_relaxed_by_dft": 1, "bonded_neighbours_Å": {"Al139": "Si122 2.40, Si123 2.40, Si151 2.41, Si155 2.42"}, "hirshfeld_charges_e": {"Al139": 0.05}, "moments_muB": {"cell": 1.0}, "gap_eV": {"r²SCAN+rVV10": 0.07, "HSE06-D3(BJ)": 0.17}, "band_edges_from_the_vacuum_eV": {"HSE06-D3(BJ)": {"highest_filled": -5.12, "lowest_empty": -4.95}}, "dipole_e_Å": 0.29, "positions_Å": "Si122 5.63 7.59 15.25; Si123 9.52 7.56 15.30; Al139 7.59 7.57 13.87; Si151 7.59 5.64 12.42; Si155 7.56 9.51 12.42"}, {"state": "Al in the top atomic layer, without that site's H", "formula": "AlSi₂₂₃H₄₇", "forms_relaxed_by_dft": 1, "bonded_neighbours_Å": {"Al11": "Si23 2.38, Si27 2.38, Si12 2.46"}, "hirshfeld_charges_e": {"Al11": 0.2}, "gap_eV": {"r²SCAN+rVV10": 1.26, "HSE06-D3(BJ)": 1.68}, "band_edges_from_the_vacuum_eV": {"r²SCAN+rVV10": {"highest_filled": -4.91, "lowest_empty": -3.65}, "HSE06-D3(BJ)": {"highest_filled": -5.13, "lowest_empty": -3.45}}, "dipole_e_Å": 0.34, "positions_Å": "Al11 8.45 7.57 24.48; Si12 10.89 7.57 24.78; Si23 7.60 5.59 23.49; Si27 7.60 9.56 23.49"}, {"state": "H₂ in the gas", "formula": "H₂", "bonded_neighbours_Å": {"H1": "H2 0.74"}, "hirshfeld_charges_e": {"H1": 0.0}, "homo_lumo_gap_eV": {"r²SCAN+rVV10": 10.86, "HSE06-D3(BJ)": 11.46}}]}, "run_times": ["r²SCAN+rVV10 relaxation in VASP, with the learned potential PET-MAD choosing the steps, 9 runs (271 to 272 atoms): 2,122 to 15,584 s each on 32 vCPUs (AMD EPYC, Intel Xeon).", "r²SCAN+rVV10 single point in VASP, after a rough start in RPBE, 9 runs (271 to 272 atoms): 938 to 9,796 s each on 32 vCPUs (AMD EPYC, Intel Xeon).", "r²SCAN+rVV10 relaxation of a molecule in VASP, with the learned potential PET-MAD choosing the steps (2 atoms): 67 s on 8 vCPUs (AMD EPYC).", "r²SCAN+rVV10 single point of a molecule in VASP, after a rough start in RPBE (2 atoms): 107 s on 8 vCPUs (Intel Xeon).", "rev-vdW-DF2 single point in VASP, after a rough start in RPBE, 9 runs (271 to 272 atoms): 493 to 5,356 s each on 32 vCPUs (AMD EPYC, Intel Xeon).", "RPBE single point in VASP, after a rough start in RPBE, 9 runs (271 to 272 atoms): 588 to 4,009 s each on 32 vCPUs (AMD EPYC, Intel Xeon).", "HSE06-D3(BJ) single point in VASP, after a rough start in RPBE, 6 runs (271 to 272 atoms): 7,555 to 40,026 s each on 32 vCPUs (AMD EPYC, Intel Xeon).", "a single point in VASP, with no result as it passed its time limit, 6 runs: 54,004 s each on 32 vCPUs (AMD EPYC, Intel Xeon).", "rev-vdW-DF2 single point of a molecule in VASP, after a rough start in RPBE (2 atoms): 34 s on 8 vCPUs (AMD EPYC).", "RPBE single point of a molecule in VASP, after a rough start in RPBE (2 atoms): 19 s on 8 vCPUs (AMD EPYC).", "HSE06-D3(BJ) single point of a molecule in VASP, after a rough start in RPBE (2 atoms): 26 s on 8 vCPUs (AMD EPYC)."]}